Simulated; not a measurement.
{"formula": "Mn3Pd12As", "space_group": "P4/mmm", "property": "magnetocrystalline anisotropy and orbital moments", "method": {"name": "r²SCAN with spin–orbit coupling, in the projected form, by second variation, summed by tetrahedra", "program": "dft", "known_error": "On 20 ferromagnetic metals in our tests, given their measured structures and orders, it had the measured easy direction for 16 and the anisotropy constant within a factor of two for 10, but another order can reverse its sign. r²SCAN has no unique form for spins that can tilt. On 60 random magnets with small cells, in the DFT code but with smearing, older PAW data and coarser k-meshes, the spin–orbit part in its multicollinear form, which we trust less, differed from the projected form's by a median of 21%, and had the other sign for 6. In the projected form, second variation came within 10% of self-consistent runs for 56 of the 58 of those that had both."}, "notes": ["The anisotropy is for 0 K, and includes the dipolar energy. We haven't tested the orbital moments against measurements.", "An element's sites are numbered as they come in the structure.", "The remaining notes are on the crystal's structure and ground state.", "r²SCAN can give a metal moments that are too large, or that the real one lacks, and can choose the wrong order."], "caution": "The crystal's structure or ground state is in some doubt; see the notes after the results.", "structure": {"cell": {"a": 3.907, "c": 15.619}, "sites": [["Mn", "1a", 0, 0, 0], ["Mn", "2g", 0, 0, 0.2479], ["Pd", "1c", 0.5, 0.5, 0], ["Pd", "1d", 0.5, 0.5, 0.5], ["Pd", "2h", 0.5, 0.5, 0.2498], ["Pd", "4i", 0, 0.5, 0.1243], ["Pd", "4i", 0, 0.5, 0.3749], ["As", "1b", 0, 0, 0.5]], "relaxed_in": "r²SCAN", "starting_structure": "a calculated one from the Alexandria database"}, "values": {"anisotropy_constant_MJ_per_m3": -0.38, "anisotropy_energy_meV_per_magnetic_atom": -0.19, "easy_plane_at_right_angles_to": "c", "direction_is_clear_of_the_k_point_error": true, "field_that_turns_it_out_of_the_plane_T": 1.3, "spin_magnetisation_T": 0.73, "orbital_moments_μB": {"spins along c": {"Mn1": 0.012, "Mn2": 0.012, "Pd1": 0.022, "Pd2": 0.002, "Pd3": 0.015, "Pd4": 0.021, "Pd5": 0.014}, "spins along a": {"Mn1": 0.011, "Mn2": 0.013, "Pd1": 0.028, "Pd2": 0.007, "Pd3": 0.016, "Pd4": 0.018, "Pd5": 0.009}}}, "ground_state": {"method": "r²SCAN", "program": "dft", "energy_above_hull_meV_per_atom": 57, "magnetic_order": "ferromagnetic", "kind_of_order_is_decided_in_this_method": false}, "notes_on_the_results": {"notes": ["Spin–orbit coupling is added to the collinear state by second variation. In r²SCAN the spin moments within atomic spheres are Mn1 4.16, Mn2 4.20, Pd1 0.30, Pd2 0.07, Pd3 0.21, Pd4 0.25, Pd5 0.13 μB.", "The spins lie in the plane at right angles to c. Along c they cost 0.187 meV per magnetic atom more, so K = −0.377 MJ/m³, to within about 0.047 from the k-points and how they are summed.", "In meV per magnetic atom, the energy along a less that along c is made of −0.108 from spin–orbit coupling in second variation with smearing, −0.047 from removing the smearing and −0.033 from the dipolar fields between the atoms (without a sample's shape). Half the change in each element's spin–orbit energy is Mn −0.002, Pd −0.110, As +0.002. That splits what two elements cause together equally between them, and would add up to the first part if second order were exact.", "Orbital moments are means over a site's atoms, projected on orthogonalised (Löwdin) atomic orbitals, in second variation, and positive where parallel to the atom's spin.", "As a magnet it has no easy axis, and so no magnetic hardness.", "The dipolar part is summed over the spin density of the run without spin–orbit coupling. It leaves out each atom's field on itself, taking an atom to be all the points that lie nearest to it.", "In its projected form, r²SCAN sees the spin density only along the direction that is being tested, so a tilt of the spins away from that direction has no exchange field.", "The finest k-mesh has 1,600 points. The directions' energies are summed on it by tetrahedra, which have no smearing but converge more slowly with the k-mesh. The density, the spin and orbital moments and the elements' shares have a Gaussian smearing of 0.1 eV. The PAW data and the cutoff, of 528 eV, are the defaults of the DFT code.", "The remaining notes are on the crystal's structure and ground state.", "The magnetic order is undecided, since the lowest states are too close to rank with confidence."]}, "run_times": {"this_property": ["r²SCAN single point (16 atoms, 200 k-points, spin-polarised): 21 s on 8 vCPUs (Intel Xeon).", "NumPy and SciPy, dipolar sum over the spin density: 5 s on 8 vCPUs (Intel Xeon).", "r²SCAN single point with force-theorem magnetic anisotropy, continued from the converged state (16 atoms, 200 k-points, 1,600-point k-mesh for the non-self-consistent bands, spin-polarised): 3.0 min on 8 vCPUs (Intel Xeon).", "Together these used 28 vCPU-minutes."]}}